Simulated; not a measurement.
{"formula": "UAu2Sn", "space_group": "I4/mmm", "property": "plasma frequency and Fermi velocity", "method": {"name": "r²SCAN", "program": "The DFT code and BoltzTraP2 26.3.1", "known_error": "In our tests on 28 metals, its plasma frequencies missed the measured ones by 13% in the median and were mostly too high, most of all in the magnets Fe and FeSn, at 1.7 and 2.6 times the measured."}, "notes": ["BoltzTraP2 interpolated the bands from 148 irreducible k-points. The sums over the Fermi surface are at 300 K, without spin–orbit coupling. The plasma frequency is Drude's, unscreened. All electrons are taken to have one mean free path λ, which isn't calculated. Correlations that make electrons heavier are left out.", "In reality an actinide's 5f bands are much changed by spin–orbit coupling and by correlation, which are left out, so these figures are only a rough guide wherever those bands reach the Fermi level.", "These are the figures of the magnetic order that is given, and can change much with that order.", "The remaining notes are on the crystal's structure and ground state.", "A partly filled 5f shell has several states in r²SCAN, and a calculation can end in one that is up to 0.1 eV per atom above the lowest, with another gap and another ranking of the magnetic orders. In our tests, r²SCAN's volumes for metals with moments on uranium ran from 4% too small to 7% too large. An order of the 5f electrons can distort a crystal far more here than it really does: in our tests it strained a cubic one by 3.5%.", "DFT can miss strong correlation in the 5f bands of uranium, so the real states at the Fermi level may be quite different.", "r²SCAN can give a metal moments that are too large, or that the real one lacks, and can choose the wrong order."], "caution": "The crystal's structure or ground state is in some doubt; see the notes after the results.", "values": {"plasma_frequency_eV": 3.61, "rms_fermi_velocity_1e5_m_per_s": 5.29, "resistivity_times_mean_free_path_1e-16_ohm_m2": 21.5, "lowest_plasma_frequency_eV": 3.02, "highest_plasma_frequency_eV": 3.87, "resistivity_times_mean_free_path_along_best_axis_1e-16_ohm_m2": 19.0, "resistivity_times_mean_free_path_along_worst_axis_1e-16_ohm_m2": 29.0}, "structure": {"cell": {"a": 4.896, "c": 7.413}, "sites": [["U", "2a", 0, 0, 0], ["Au", "4d", 0, 0.5, 0.25], ["Sn", "2b", 0, 0, 0.5]], "relaxed_in": "r²SCAN", "starting_structure": "a measured one from the Crystallography Open Database"}, "ground_state": {"method": "r²SCAN", "program": "dft", "energy_above_hull_meV_per_atom": 0, "magnetic_order": "antiferromagnetic"}, "notes_on_the_results": {"notes": ["The plasma frequency is 3.87 eV in the ab plane and 3.02 along c, with a root mean square of 3.61. On their own k-mesh, these sums have 0.39 states per eV and atom at the Fermi level.", "The resistivity times λ is 19.0 × 10⁻¹⁶ Ω m² in the ab plane and 29.0 along c, with a harmonic mean of 21.5.", "The remaining notes are on the crystal's structure and ground state.", "Its volume ends 5% larger than in the measured structure from which it began, which is beyond the usual error.", "The crystal's relaxation began in space group Fm-3m with 4 atoms in the primitive cell, and didn't keep that symmetry.", "The ground state's moments on uranium are the spins alone, without the orbital moments that spin–orbit coupling brings. The real moments on uranium, and their order, may be quite different, and in many such metals they vanish."]}, "run_times": {"this_property": ["r²SCAN single point with band energies, 5 runs (16 atoms, 864 k-points, spin-polarised): from 89 s (bands at 66 k-points) to 3.0 min (bands at 320 k-points) on 16 vCPUs (AMD EPYC), summing to 11 min.", "BoltzTraP2, band interpolation and Boltzmann transport, 3 runs (16 atoms, 18 bands): from 4 s (27 irreducible k-points) to 7 s (148 irreducible k-points) on 4 vCPUs, summing to 17 s.", "Together these used 2.9 vCPU-hours."]}}